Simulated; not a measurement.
{"formula": "Pt2Cu2Au", "space_group": "Cmmm", "property": "optical response and colour of a metal", "method": {"name": "r²SCAN", "program": "dft", "known_error": "In our tests on 21 metals, its reflectance near 633 nm missed the measured one by 4 percentage points in the median, but by 19 to 28 in copper, TiN and AuAl₂, and in an earlier test by 38 in VN."}, "notes": ["The spectrum is that of independent particles, without local fields or spin–orbit coupling. The free electrons' damping isn't calculated, but taken as 0.1 eV. The transitions between bands are smeared by 0.1 eV, and their lifetimes, which would smooth peaks and dips, are left out.", "A reflectance is a flat surface's at normal incidence, and the colour is that of its mirror reflection in daylight. They and ε are means over polarisations. The film is free-standing and has that mean ε, and the sunlight is AM1.5G. The sphere is far smaller than the wavelength, and a value for a range is a mean over photon energy.", "r²SCAN puts the filled d bands of Cu and Au too high, so any transitions from them begin too low, in a true metal by some tenths of an eV.", "The lowest plasmon is taken as the first energy at which ε₁ rises through zero with an ε₂ under 2, or under 5 if that zero is sharp."], "structure": {"cell": {"a": 2.735, "b": 19.29, "c": 2.757}, "sites": [["Pt", "4i", 0, 0.19, 0], ["Cu", "4j", 0, 0.4017, 0.5], ["Au", "2a", 0, 0, 0]], "relaxed_in": "r²SCAN", "starting_structure": "a calculated one from the Alexandria database"}, "values": {"unscreened_plasma_energy_of_free_electrons_eV": 6.52, "least_unscreened_plasma_energy_over_polarisations_eV": 5.19, "polarisation_of_plasmon_and_onset": "along c", "lowest_plasmon_eV": null, "interband_onset_eV": null, "reflectance_percent": {"450 nm": 59, "550 nm": 66, "633 nm": 70, "650 nm": 71}, "permittivity_at_633_nm": {"ε1": -14, "ε2": 18}, "interband_ε2": {"0.5 eV": 66, "0.75 eV": 55, "1 eV": 42, "1.25 eV": 34, "1.5 eV": 29, "2 eV": 17, "3 eV": 11, "5 eV": 5.2}, "plasmonic_quality_−ε1/ε2_at_633_nm": 0.77, "colour_CIELAB": {"L*": 85, "a*": 0, "b*": 5, "C*": 5}, "sunlight_absorbed_by_an_opaque_piece_percent": 28, "daylight_through_a_10_nm_film_percent": 24, "width_of_hyperbolic_range_eV": 0.0, "absorption_of_a_small_sphere_in_water_um2_per_um3": {"400 to 700 nm": 17, "700 to 1350 nm": 3.3}, "mean_interband_ε2_from_800_to_2500_nm": 44}, "ground_state": {"method": "r²SCAN", "program": "dft", "energy_above_hull_meV_per_atom": 103, "magnetic_order": "none"}, "notes_on_the_results": {"notes": ["The free electrons' plasma energy is 6.52 eV (7.0 along a, 5.2 along b and 7.2 along c). The plasmon is given for light polarised along c, where the crystal conducts best. That polarisation's ε₁ first rises through zero at 7.60 eV, but with an ε₂ of 3.5 that is too damped to count as a plasmon. With such a loss a zero counts only if its width is under a fifth of its energy, and this one's width is 6.04 eV. That polarisation has no plasmon up to 24 eV.", "For light polarised along c, the ε₂ of the transitions between bands is already over 1 at 0.3 eV, the lowest energy that is looked at, so no onset is given.", "At 633 nm, depending on the polarisation, it reflects 66% along a, 69% along b and 75% along c, a contrast of 10 points by the unrounded values.", "The absorption of a small sphere of it in water has no strong, clear peak between 0.5 and 5 eV, but rises to 90 μm² per μm³ by 5 eV. The sphere's plasmon needs ε₁ near −3.5 and a small ε₂.", "From 7.60 eV to 8 eV, the highest that is looked at, ε₁ is negative for one polarisation and positive for another. But to count as hyperbolic it has to be larger in size than ε₂ in both, and no such range is 0.05 eV wide. Within that stretch it comes nearest at 7.99 eV, where ε is −0.10 + 3.8i along a, 0.16 + 3.3i along b and −0.12 + 3.5i along c."]}, "run_times": {"this_property": ["r²SCAN single point with independent-particle optics (5 atoms, 960 k-points, 480-point k-mesh for the optics, 82 bands, k·p interpolation between the k-points): 2.0 min on 4 vCPUs (Intel Xeon)."]}}